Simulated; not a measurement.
{"formula": "LiZnIn2Br5", "space_group": "Cmc2_1", "property": "orbital make-up of the electronic states", "method": {"name": "r²SCAN+rVV10, with Löwdin's projections of the states", "program": "our DFT code", "known_error": "In our tests on 61 crystals, our DFT code and VASP agreed within 0.05 eV on a centre and 1 point on a share nine times in ten, but another choice of orbitals often changes a share by 10 to 60% of itself, and typically moves a centre by 0.1 eV, or by 0.3 for an early metal's d and 0.7 for a metal's p."}, "notes": ["Our DFT code projects the states on free atoms' orbitals, made orthogonal by Löwdin's method, and our own script averages over energy, so counts and shares are approximate.", "A shell's centre is the mean energy of the middle 80% of its filled states, over all its element's atoms, and its marks are the means around their 10% and 90% points. Its count includes its share of the bonds, so a formally empty shell has one too.", "In our tests against measurement (in arXiv:1505.05245 and arXiv:2007.11150), r²SCAN put the d states of Zn and Cd 1.6 to 3.2 eV too high.", "Energies are from the valence-band top, and states are counted down to −17 eV. A shell may have gaps between its marks, so its centre is a mean and needn't be a level. Weight in a distant band can pull a mark far out, and the centre too.", "The shares of the highest filled and the lowest empty state are means over any states that are degenerate with them. Those within 0.3 eV can differ, since a flatter band nearby can outweigh that state.", "The rest of the states lies in shells that aren't named, such as most elements' outer s, or in no orbital, as between the atoms. Most metals' empty p shells aren't projected on, so their neighbours' counts and shares take in part of that weight.", "These states are calculated without spin–orbit coupling, which would split Br 4p and In 5p.", "The remaining notes are on the crystal's structure and ground state.", "The gap of a halide in r²SCAN+rVV10 is typically 25 to 35% too narrow, by our tests."], "structure": {"cell": {"a": 3.975, "b": 18.922, "c": 13.757}, "sites": [["Li", "4a", 0, 0.2125, 0], ["Zn", "4a", 0, 0.4403, 0.3954], ["In", "4a", 0, 0.1384, 0.2928], ["In", "4a", 0, 0.1351, 0.6482], ["Br", "4a", 0, 0.0365, 0.9968], ["Br", "4a", 0, 0.2973, 0.6265], ["Br", "4a", 0, 0.3153, 0.3604], ["Br", "4a", 0, 0.3484, 0.9805], ["Br", "4a", 0, 0.4939, 0.7488]], "relaxed_in": "r²SCAN+rVV10", "starting_structure": "a calculated one from the Alexandria database"}, "values": {"filled_shells": {"Zn 3d": {"electrons_per_atom": 10.0, "centre_eV": -7.4, "lower_mark_eV": -7.6, "upper_mark_eV": -6.8}, "In 5s": {"electrons_per_atom": 1.9, "centre_eV": -2.8, "lower_mark_eV": -5.3, "upper_mark_eV": -0.6}, "In 5p": {"electrons_per_atom": 0.9, "centre_eV": null, "lower_mark_eV": null, "upper_mark_eV": -1.7}, "Br 4p": {"electrons_per_atom": 5.5, "centre_eV": -3.18, "lower_mark_eV": -5.1, "upper_mark_eV": -1.9}}, "shares_within_0.3_eV_of_the_valence_band_top_percent": {"Br 4p": 48, "In 5s": 46, "In 5p": 3, "the rest": 2}, "shares_within_0.3_eV_of_the_conduction_band_bottom_percent": {"In 5p": 78, "Br 4p": 8, "In 5s": 1, "the rest": 13}, "shares_of_the_highest_filled_state_percent": {"Br 4p": 52, "In 5s": 44, "In 5p": 2, "the rest": 2}, "shares_of_the_lowest_empty_state_percent": {"In 5p": 81, "Br 4p": 6, "the rest": 12}}, "ground_state": {"method": "r²SCAN+rVV10", "program": "our DFT code", "energy_above_hull_meV_per_atom": 18, "magnetic_order": "none"}, "notes_on_the_results": {"notes": ["Part of In 5p lies far down, among the s bands, which pull its lower mark down to −15.3 eV, and can pull its centre too, which comes out at −5.16 eV, so neither is given as a value."]}, "run_times": {"this_property": ["Our DFT code, r²SCAN+rVV10 single point with density of states (18 atoms, 147 k-points, 784-point k-mesh for the density of states): 3.4 min on 16 vCPUs (Intel Xeon)."]}}